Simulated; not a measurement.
{"formula": "TiC2N6H12F6", "space_group": "C2/m", "property": "spin–orbit splittings at the band edges", "method": {"name": "r²SCAN with spin–orbit coupling", "program": "dft", "known_error": "In our tests on 11 semiconductors with no atom heavier than tellurium, r²SCAN's split-off energies were typically 5% under the measured ones (in Carrier and Wei, arXiv:cond-mat/0403409), while its gaps are usually too narrow, and its spin splittings have had only one test against measurement (Sakano et al., arXiv:1205.3005)."}, "notes": ["The bands, and so the gap, were made self-consistent with spin–orbit coupling, with no atom moved.", "The crystal has an inversion, which with time reversal keeps every level twofold, so no band's spins are split.", "Coordinates of k are in the reciprocal axes of the conventional cell.", "The remaining notes are on the crystal's structure and ground state.", "In a crystal of molecules, the gap in r²SCAN+rVV10 was typically 35 to 45% narrower than by G₀W₀ in our tests."], "values": {"r²SCAN_gap_without_the_coupling_eV": 3.14, "r²SCAN_gap_with_the_coupling_eV": 3.14, "valence_top_at": "Γ", "conduction_bottom_at": "zone-boundary point k = (0.5, 0.5, 0)", "valence_spin_splitting_meV": 0, "valence_spin_splitting_coefficient_α_eV_Å": 0, "conduction_spin_splitting_meV": 0, "conduction_spin_splitting_coefficient_α_eV_Å": 0}, "structure": {"cell": {"a": 12.844, "b": 7.343, "c": 5.889, "beta": 114.96}, "sites": [["Ti", "2a", 0, 0, 0], ["C", "4i", 0.2736, 0, 0.7251], ["N", "4i", 0.3775, 0, 0.7266], ["N", "8j", 0.2211, 0.157, 0.7208], ["H", "8j", 0.0796, 0.3816, 0.2591], ["H", "8j", 0.1438, 0.1587, 0.7284], ["H", "8j", 0.2363, 0.2235, 0.2577], ["F", "4i", 0.1601, 0, 0.175], ["F", "8j", 0.0126, 0.1808, 0.7887]], "relaxed_in": "r²SCAN+rVV10", "starting_structure": "a calculated one from the Materials Project"}, "ground_state": {"method": "r²SCAN+rVV10", "program": "dft", "energy_above_hull_meV_per_atom": 2, "magnetic_order": "none"}, "notes_on_the_results": {"notes": ["Without the coupling, the conduction edge at the zone-boundary point k = (0.5, 0.5, 0) has three levels within 61 meV. With it, the second pair of levels there lies 28 meV higher than the first, and the third 74 meV higher. The closest fit to one threefold level has a split-off energy of 37 meV, with the reverse of the coupling's sign in p orbitals. That doesn't count as a value, since unrelated levels can fit so small an energy by chance.", "Without the coupling, the valence edge isn't a threefold level that lies clear of the other bands, so it gets no split-off energy.", "The remaining notes are on the crystal's structure and ground state.", "The crystal's relaxation began in space group Cm with 27 atoms in the primitive cell, and ended within 0.03 Å of the higher symmetry of space group C2/m."]}, "run_times": {"this_property": ["r²SCAN single point (27 atoms, 36 k-points): 9 s on 4 vCPUs (AMD EPYC).", "r²SCAN single point (27 atoms, 150 k-points): 8 s on 16 vCPUs (AMD EPYC).", "r²SCAN single point with band energies, 2 runs (27 atoms, 36 k-points): 7 s (bands at 74 k-points) and 7 s (bands at 21 k-points) on 16 vCPUs (AMD EPYC).", "r²SCAN+SOC single point with band energies (27 atoms, 36 k-points, with a search for the band edges over many further k-points): 11 s on 16 vCPUs (AMD EPYC).", "Together these used 9.4 vCPU-minutes."]}}